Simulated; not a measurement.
{"formula": "Nb2Cr3Mn", "space_group": "P6_3/mmc", "property": "plasma frequency and Fermi velocity", "method": {"name": "r²SCAN", "program": "The DFT code and BoltzTraP2 26.3.1", "known_error": "In our tests on 28 metals, its plasma frequencies missed the measured ones by 13% in the median and were mostly too high, most of all in the magnets Fe and FeSn, at 1.7 and 2.6 times the measured."}, "notes": ["BoltzTraP2 interpolated the bands from 1904 irreducible k-points. The sums over the Fermi surface are at 300 K, without spin–orbit coupling, averaged over magnetic domains. The plasma frequency is Drude's, unscreened. All electrons are taken to have one mean free path λ, which isn't calculated. Correlations that make electrons heavier are left out.", "These are the figures of the magnetic order that is given, and can change much with that order.", "The remaining notes are on the crystal's structure and ground state.", "r²SCAN puts the magnetic metals Cr, Fe and Co too low in energy beside many of their compounds, so one that has been made can seem unstable, most of all where that element is among its competing phases.", "r²SCAN can give a metal moments that are too large, or that the real one lacks, and can choose the wrong order."], "caution": "The crystal's structure or ground state is in some doubt; see the notes after the results.", "structure": {"cell": {"a": 4.844, "c": 8.255}, "sites": [["Nb", "4f", "1/3", "2/3", 0.0634], ["Cr", "6h", 0.8286, 0.6572, 0.25], ["Mn", "2a", 0, 0, 0]], "relaxed_in": "r²SCAN", "starting_structure": "a calculated one from the Alexandria database"}, "values": {"plasma_frequency_eV": 1.72, "rms_fermi_velocity_1e5_m_per_s": 1.42, "resistivity_times_mean_free_path_1e-16_ohm_m2": 25.8, "lowest_plasma_frequency_eV": 1.62, "highest_plasma_frequency_eV": 1.77, "resistivity_times_mean_free_path_along_best_axis_1e-16_ohm_m2": 24.8, "resistivity_times_mean_free_path_along_worst_axis_1e-16_ohm_m2": 28.0}, "ground_state": {"method": "r²SCAN", "program": "dft", "energy_above_hull_meV_per_atom": 134, "magnetic_order": "antiferromagnetic"}, "notes_on_the_results": {"notes": ["The plasma frequency is 1.77 eV in the ab plane and 1.62 along c, with a root mean square of 1.72. On their own k-mesh, these sums have 0.78 states per eV and atom at the Fermi level.", "The resistivity times λ is 24.8 × 10⁻¹⁶ Ω m² in the ab plane and 28.0 along c, with a harmonic mean of 25.8.", "The remaining notes are on the crystal's structure and ground state.", "In its magnetic order, a distortion strains the crystal by up to 1.0% and shifts atoms by up to 0.04 Å, which is averaged out in the structure that is given."]}, "run_times": {"this_property": ["r²SCAN single point with band energies, 22 runs (24 atoms, 300 k-points, spin-polarised): from 2.1 min (bands at 52 k-points) to 5.6 min (bands at 160 k-points) on 16 vCPUs (Intel Xeon), summing to 86 min.", "BoltzTraP2, band interpolation and Boltzmann transport, 5 runs (24 atoms, 32 bands): from 8 s (287 irreducible k-points) to 45 s (1,904 irreducible k-points) on 4 vCPUs, summing to 89 s.", "Together these used 23 vCPU-hours."]}}